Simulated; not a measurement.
{"formula": "ScMgAuZn", "space_group": "F-43m", "property": "optical response and colour of a metal", "method": {"name": "r²SCAN", "program": "dft", "known_error": "In our tests on 21 metals, its reflectance near 633 nm missed the measured one by 4 percentage points in the median, but by 19 to 28 in copper, TiN and AuAl₂, and in an earlier test by 38 in VN."}, "notes": ["The spectrum is that of independent particles, without local fields or spin–orbit coupling. The free electrons' damping isn't calculated, but taken as 0.1 eV. The transitions between bands are smeared by 0.1 eV, and their lifetimes, which would smooth peaks and dips, are left out.", "A reflectance is a flat surface's at normal incidence, and the colour is that of its mirror reflection in daylight. They and ε are means over polarisations. The film is free-standing and has that mean ε, and the sunlight is AM1.5G. The sphere is far smaller than the wavelength, and a value for a range is a mean over photon energy. The dip is the lowest clear local minimum from 390 to 750 nm, and its place is only rough.", "r²SCAN puts the filled d bands of Au too high, so any transitions from them begin too low, in a true metal by some tenths of an eV.", "The lowest plasmon is taken as the first energy at which ε₁ rises through zero with an ε₂ under 2, or under 5 if that zero is sharp. The strongest peak of energy loss can lie far higher. Over 8 eV ε₁ often grazes zero, so the plasmon can be many eV wide, and another zero could have counted. Its energy hasn't been tested against measurement."], "values": {"unscreened_plasma_energy_of_free_electrons_eV": 5.48, "lowest_plasmon_eV": 12.6, "interband_onset_eV": null, "reflectance_percent": {"450 nm": 34, "550 nm": 42, "633 nm": 56, "650 nm": 59}, "permittivity_at_633_nm": {"ε1": -5.0, "ε2": 8.1}, "dip_in_reflectance": {"wavelength_nm": 470, "reflectance_percent": 32}, "interband_ε2": {"0.5 eV": 40, "0.75 eV": 57, "1 eV": 39, "1.25 eV": 27, "1.5 eV": 12, "2 eV": 7.7, "3 eV": 14, "5 eV": 6.9}, "plasmonic_quality_−ε1/ε2_at_633_nm": 0.62, "colour_CIELAB": {"L*": 72, "a*": 10, "b*": 10, "C*": 14}, "sunlight_absorbed_by_an_opaque_piece_percent": 37, "daylight_through_a_10_nm_film_percent": 48, "absorption_of_a_small_sphere_in_water_um2_per_um3": {"400 to 700 nm": 22, "700 to 1350 nm": 4.9}, "mean_interband_ε2_from_800_to_2500_nm": 38}, "structure": {"cell": {"a": 6.588}, "sites": [["Sc", "4a", 0, 0, 0], ["Mg", "4b", 0.5, 0.5, 0.5], ["Au", "4c", 0.25, 0.25, 0.25], ["Zn", "4d", 0.75, 0.75, 0.75]], "relaxed_in": "r²SCAN", "starting_structure": "a calculated one from the Alexandria database"}, "ground_state": {"method": "r²SCAN", "program": "dft", "energy_above_hull_meV_per_atom": 0, "magnetic_order": "none"}, "notes_on_the_results": {"notes": ["The mean ε₁ first rises through zero at 2.35 eV, but with an ε₂ of 7.3 that is too damped to count as a plasmon. The lowest zero that is sharp, or has little loss, is the plasmon at 12.60 eV.", "Up to 8 eV, the mean ε₂ of the transitions between bands has local peaks of 60 at 0.7 eV and 17 at 3.2 eV. It is already over 1 at 0.3 eV, the lowest energy that is looked at, so no onset is given. A clear window, in which it stays under 1 just above the plasmon, is looked for only where the plasmon lies under 5 eV.", "Between 0.5 and 5 eV, a small sphere of it in water absorbs with its most prominent peak at 2.24 eV, where its cross-section for each volume is 30 μm² per μm³ and ε is −1.5 + 7.5i. By 5 eV that cross-section has risen further, to 67. The sphere's plasmon needs ε₁ near −3.5 and a small ε₂."]}, "run_times": {"this_property": ["r²SCAN single point with independent-particle optics (4 atoms, 1,024 k-points, 27 empty bands, k·p interpolation between the k-points): 1.8 min on 4 vCPUs (AMD EPYC)."]}}